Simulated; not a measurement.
{"fragment": "CCC", "formula": "C3", "face": "TaSi₂(10-12)", "about": "Part of a network of reactions for the thermal atomic layer deposition of TaSi2 on itself. The slab was cut from the crystal at rev-vdW-DF2's lattice (a = 4.800, c = 6.586 Å), and is 7.6 Å thick, with its lowest 52% of atoms held and Si outermost. In rev-vdW-DF2 it had the lowest surface energy of 24 endings of 6 low-index faces that aren't polar, each in its smallest cell, at chemical potentials midway between those of the film's equilibria with its two neighbouring solids. In rev-vdW-DF2's tests of this slab with Cl, CO and an adatom, a finer k-mesh than the energies' moved an energy of adsorption by up to 0.009 eV (0.6%), a wider cell (where the site was the same) by 0.01 eV (0.7%), and more held layers by 0.06 eV (3.8%), where the percentages are of those energies' mean size.", "method": "Plane-wave PAW DFT. rev-vdW-DF2 made the structures and vibrations, from starts that learned potentials proposed, and r²SCAN+rVV10, optB88-vdW and RPBE are single points on those structures. optB88-vdW is close kin to rev-vdW-DF2, so their agreement shows little, and RPBE has no dispersion, so it binds large fragments too weakly. A star marks what is adsorbed. Each fragment is alone in its cell on a clean face, where a film that grows is crowded and rough. Energies are electronic, with no zero-point energy unless they say so. The slab is Ta27Si60, with its lowest 45 atoms held, in a cell of 1.53 nm² by 22.5 Å, with a dipole correction. Its k-mesh is 2×2 shifted for structures and 3×3 shifted for energies, which are extrapolated from a Gaussian smearing of 0.2 eV. Each energy had a search for lower electronic states. rev-vdW-DF2's also tested for a magnet, and the other methods have spin only where it found one. Free molecules and solids were relaxed in rev-vdW-DF2 too, in cells and meshes of their own, and each method has one cutoff for them and the slab. Atoms count as bonded within 1.22 times the sum of their covalent radii plus 0.1 Å, and hollows of different stacking aren't told apart. Wavenumbers are with the slab held still, so by the reduced mass the stretch of a bond to one of its atoms is too low, by up to about half where that atom is much the lighter.", "search": "The learned potential PET-MAD relaxed 112 starts, which were made by docking it at random sites. It then tried 64 changes to the lowest. Another learned potential relaxed 144 more starts. DFT relaxed 5 of the proposed structures.", "known_errors": ["Against 9 binding energies of H, O and small molecules on Ru, Rh and Ir, derived from measurements, the mean absolute error was 0.33 eV (29% of the mean size) in rev-vdW-DF2, 0.49 (43%) in r²SCAN+rVV10, 0.33 (29%) in optB88-vdW and 0.29 (25%) in RPBE. In rev-vdW-DF2, all of them were too strong. RPBE's error is mostly that of NH₃ and two alkanes, which it binds too weakly or not at all. In rev-vdW-DF2, 7 differences between them of over 0.2 eV (0.61 on average) were 25% off, and 100% had the right sign. So rev-vdW-DF2 missed our pass mark (0.2 eV and 25%, with differences under 50% off and 85% right in sign). Trends between faces are barely tested. No measured case had a halogen, a precursor or a large ligand, or was on Mo or a compound.", "No measured case had B, Si, P, a bare cluster or a C–C scission, and the error in an energy of formation grows with each atom.", "A random 75 early fragments were searched again, about three times as hard and from another seed. In rev-vdW-DF2 that found a state over 0.1 eV lower (3% of a mean formation energy) in 6 of them, by at most 0.8 eV. The larger ones among them had had about 50 to 65 starts on PET-MAD, where later ones have 112."], "first_starts_that_became_something_else_on_PET-MAD": {"cyclo[CCC]*": 5}, "formation_energy_eV": {"reaction": "3 CH4(g) → CCC* + 6 H2(g)", "rev-vdW-DF2": 4.28, "r²SCAN+rVV10": 4.8, "optB88-vdW": 4.22, "RPBE": 5.27, "range": "1.05 eV, 23% of their mean size (0.58 eV without RPBE)", "signs": "agree"}, "formation_energy_per_atom_eV": {"rev-vdW-DF2": 1.43, "r²SCAN+rVV10": 1.6, "optB88-vdW": 1.41, "RPBE": 1.76}, "in_rev-vdW-DF2": {"bonded": "C to 2 Si and 1 Ta; C to 1 Ta; C to 1 Si and 2 Ta", "bonds_to_the_slab_Å": {"C1–Si(s)": [1.89, 2.0], "C1–Ta(s)": [2.35], "C2–Ta(s)": [2.27], "C3–Si(s)": [1.91], "C3–Ta(s)": [2.25, 2.42]}, "own_bonds_Å": {"C1–C2": 1.36, "C2–C3": 1.33}, "bader_charge_e": -2.58, "bader_charges_e": {"C1": -1.24, "C2": -0.41, "C3": -0.93}, "work_function_eV": {"clean": 4.94, "with_it": 4.85}, "d_band_centre_of_the_bonded_atoms_when_clean_eV": 0.59, "largest_move_of_a_slab_atom_Å": 0.9, "wavenumbers_cm-1": "249 364 403 415 480 533 594 1097 1584", "poses_and_their_eV_above_it_on_the_structures_mesh": [["C to 2 Si and 1 Ta; C to 1 Ta; C to 1 Si and 2 Ta", 0.0], ["C to 1 Si and 1 Ta; C to 1 Ta; C to 1 Si and 2 Ta", 0.11], ["C to 1 Si and 2 Ta; C to 1 Ta; C to 1 Si and 1 Ta", 0.11], ["C to 1 Si and 2 Ta; C to 1 Si and 1 Ta; C to 2 Si and 1 Ta", 0.24], ["C to 1 Si and 2 Ta (×2); C to 1 Ta", 0.48]], "structure_Å": "C1 0.00 0.00 0.27; C2 0.69 -1.16 0.41; C3 0.94 -2.45 0.15; Ta(s) -0.24 -1.35 -1.65; Si(s) 0.70 1.51 -0.63; Si(s) -2.00 -0.07 0.13; Ta(s) 2.78 -2.44 -1.15; Si(s) -0.42 -3.77 -0.12"}, "notes_on_the_results": {"doubts": ["It moves an atom of the slab by 0.9 Å, so it doesn't simply lie on the face as that was cut."]}, "run_times": ["a search for a fragment's poses with the learned potential PET-MAD (90 atoms): 943 s on 16 vCPUs (Intel Xeon).", "relaxations with a learned potential, and not DFT (90 atoms): 11 s on one shared H100.", "rev-vdW-DF2 relaxation of a slab, 6 runs (87 to 90 atoms): 36 to 381 s each on 16 vCPUs (AMD EPYC, Intel Xeon).", "rev-vdW-DF2 single point on a slab, with a search for lower electronic states, 3 runs (87 to 90 atoms): 24 to 279 s each on 16 vCPUs (AMD EPYC).", "r²SCAN+rVV10 single point on a slab, with a search for lower electronic states, 2 runs (87 to 90 atoms): 109 to 229 s each on 16 vCPUs (AMD EPYC, Intel Xeon).", "optB88-vdW single point on a slab, with a search for lower electronic states, 2 runs (87 to 90 atoms): 45 to 269 s each on 16 vCPUs (AMD EPYC, Intel Xeon).", "RPBE single point on a slab, with a search for lower electronic states, 2 runs (87 to 90 atoms): 39 to 49 s each on 16 vCPUs (AMD EPYC).", "rev-vdW-DF2 force constants of an adsorbate by finite differences in the DFT code (90 atoms): 423 s on 16 vCPUs (Intel Xeon)."]}